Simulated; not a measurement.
{"material": "amorphous Al₇₀Ta₂₄Ti₆ oxide", "family": "amorphous high-κ oxides", "design": {"base": "Al", "second": "Ti", "second_percent": 6, "third": "Ta", "third_percent": 24, "fourth": null, "fourth_percent": 0, "nitrogen": 0}, "nominal_atomic_percent": {"Al": 25.27, "O": 63.9, "Ta": 8.66, "Ti": 2.17}, "method": "One cell of this glass, which learned potentials quenched from the melt and DFT then relaxed. One cell's values scatter about the glass's. Springs kept the hot anions from pairing. So fast a quench leaves more disorder than a real glass has, and the composition may really crystallise or unmix. VASP then calculated the cells in r²SCAN+rVV10 at one k-point, without spin. A learned potential proposes how the ions follow a strain or a field, and directions in which it slides are pinned. That can leave one cell's modulus a fifth too high. The moduli are Voigt's averages, an upper bound. Neighbours are counted within 1.32 times the cation's usual distance to its three nearest anions, and their means are over the cations. The mean bond length averages each kind of bond's median. The formation energy is from the elements' crystals and molecules, with no correction. The electrons' responses are plain r²SCAN's. The spectrum is of independent electrons on a finer mesh, with the empty bands raised by HSE06's shift. Tauc's line is fitted where α is 30,000 to 200,000 per cm, and no gap is given where it ends well below the cells' lowest transitions. The index is at 633 nm, from ε∞ in a finite field, with that spectrum's dispersion.", "check_against_measurements": {"summary": "Against measurements on dense films and bulk glasses of oxides and oxynitrides, this method's mean error, and its root-mean-square error in a change, were: density 1% low and 5% (45 cases); Young's modulus 18% low and 21% (29 cases); index 1% high and 3% (34 cases); dielectric constant κ 3% low and 37% (76 cases); Tauc gap 13% low and 23% (31 cases, and 1 with no value). Over amorphous materials of all sorts, they were 1% high and 2% for 50 bond lengths, and 1% high and 13% for 53 coordination numbers. No formation energy or thermal conductivity was compared.", "properties": {"density": {"bar": "met", "least_change_taken_as_resolved": "12%"}, "Young's modulus": {"bar": "missed, with an error in a change of 21% (23% among films), against a bar of 11% and 64% for predicting no change", "least_change_taken_as_resolved": "26%"}, "refractive index": {"bar": "missed, with an error in a change of 4.1% among films, against a bar of 3.5% and 19% for predicting no change", "least_change_taken_as_resolved": "7%"}, "dielectric constant κ": {"bar": "missed, with an error in a change of 37% (45% among films), against a bar of 15% and 90% for predicting no change", "least_change_taken_as_resolved": "57%"}, "Tauc gap": {"bar": "missed, with an error in a change of 23%, against a bar of 9% and 39% for predicting no change", "least_change_taken_as_resolved": "26%"}, "mean bond length": {"bar": "missed, with an error in a change of 2.7% among films, against a bar of 2% and 22% for predicting no change", "least_change_taken_as_resolved": "4%"}, "mean coordination number": {"bar": "missed, with an error in a change of 13% (15% among films), against a bar of 10% and 69% for predicting no change", "least_change_taken_as_resolved": "17%"}}}, "atoms_in_the_cell": {"Al": 24, "O": 62, "Ta": 8, "Ti": 3}, "density_g_per_cm3": 4.842, "youngs_modulus_gpa": 129.347, "mean_coordination": 5.029, "mean_bond_length_angstrom": 1.867, "formation_energy_ev_per_atom": -3.184, "bulk_modulus_gpa": 89.282, "shear_modulus_gpa": 51.388, "failures": [], "structure_from_the_learned_potential": {"cubic_cell_side_angstrom": 10.374, "positions_angstrom": {"Al": [[5.341, 10.333, 5.627], [9.751, 6.687, 6.894], [5.045, 6.318, 1.546], [1.223, 9.899, 2.014], [10.117, 0.711, 4.52], [0.25, 4.836, 0.426], [0.378, 3.723, 5.555], [7.487, 1.274, 4.259], [1.569, 2.741, 2.893], [1.12, 8.276, 4.803], [1.83, 1.424, 9.02], [3.649, 1.099, 1.371], [3.259, 3.229, 7.431], [4.234, 2.068, 4.345], [9.241, 6.789, 1.708], [8.734, 9.756, 2.048], [2.856, 3.992, 0.329], [1.475, 4.796, 8.257], [2.178, 6.777, 1.159], [1.624, 7.954, 7.768], [2.274, 0.254, 6.245], [8.55, 7.151, 4.268], [4.14, 6.162, 8.966], [5.746, 2.602, 6.644]], "O": [[3.654, 0.479, 5.141], [6.968, 3.887, 6.552], [9.676, 2.766, 6.731], [8.244, 9.979, 8.666], [0.204, 0.762, 8.813], [7.772, 3.001, 3.732], [3.906, 7.187, 0.286], [2.224, 3.13, 9.228], [3.282, 7.688, 8.376], [6.502, 6.628, 0.49], [1.022, 6.347, 7.467], [0.731, 9.676, 3.749], [1.272, 3.631, 1.367], [10.124, 9.88, 0.993], [10.184, 4.423, 9.073], [5.893, 0.739, 7.173], [1.966, 8.85, 6.267], [8.516, 0.685, 5.634], [4.322, 9.79, 1.144], [8.393, 6.166, 7.954], [5.655, 6.485, 8.015], [5.009, 2.997, 8.275], [3.29, 5.007, 7.965], [4.049, 2.724, 0.793], [0.415, 2.369, 4.202], [8.017, 2.162, 8.295], [9.934, 7.542, 5.277], [2.745, 0.507, 10.193], [5.278, 7.766, 2.668], [7.149, 4.41, 9.238], [5.91, 1.296, 10.063], [0.528, 0.572, 6.127], [6.464, 9.952, 4.203], [2.776, 1.266, 7.565], [1.921, 5.514, 10.155], [4.321, 5.83, 5.256], [2.031, 1.103, 2.227], [4.563, 4.874, 10.312], [5.947, 1.767, 5.008], [8.784, 8.152, 2.798], [7.205, 6.981, 5.353], [1.434, 8.86, 9.314], [1.618, 3.688, 6.795], [3.285, 5.702, 2.156], [8.837, 0.651, 3.212], [3.164, 3.282, 3.525], [4.167, 3.034, 5.919], [10.02, 8.337, 7.794], [7.039, 3.163, 1.07], [4.751, 1.055, 2.824], [5.853, 5.087, 2.666], [8.784, 5.172, 0.855], [5.066, 8.643, 6.11], [2.145, 8.552, 1.364], [9.048, 7.611, 10.366], [5.073, 9.32, 9.121], [2.218, 7.153, 4.078], [9.529, 5.01, 6.15], [0.526, 6.314, 1.596], [7.124, 9.776, 1.378], [1.217, 4.751, 4.325], [8.644, 5.763, 3.199]], "Ta": [[5.661, 9.559, 2.481], [5.7, 3.208, 10.054], [3.348, 8.974, 9.952], [8.465, 4.101, 7.615], [2.902, 5.414, 4.036], [9.254, 1.014, 7.425], [7.503, 4.307, 2.491], [5.564, 6.899, 6.206]], "Ti": [[7.746, 6.103, 9.769], [6.384, 0.12, 8.842], [9.836, 9.084, 9.442]]}}, "structure_relaxed_by_dft": {"cubic_cell_side_angstrom": 10.348, "positions_angstrom": {"Al": [[5.347, 10.291, 5.621], [9.725, 6.684, 6.852], [5.005, 6.288, 1.574], [1.213, 9.874, 1.997], [10.101, 0.709, 4.503], [0.206, 4.817, 0.412], [0.383, 3.717, 5.54], [7.473, 1.271, 4.232], [1.572, 2.726, 2.873], [1.154, 8.247, 4.767], [1.838, 1.434, 8.996], [3.663, 1.083, 1.359], [3.257, 3.225, 7.417], [4.239, 2.059, 4.328], [9.162, 6.771, 1.668], [8.694, 9.741, 2.02], [2.841, 3.997, 0.357], [1.482, 4.791, 8.248], [2.144, 6.745, 1.171], [1.609, 7.941, 7.741], [2.292, 0.248, 6.227], [8.533, 7.15, 4.248], [4.128, 6.154, 8.971], [5.741, 2.622, 6.619]], "O": [[3.662, 0.464, 5.118], [6.924, 3.946, 6.535], [9.626, 2.752, 6.67], [8.218, 9.964, 8.643], [0.212, 0.785, 8.786], [7.771, 3.001, 3.722], [3.887, 7.159, 0.302], [2.24, 3.133, 9.211], [3.269, 7.663, 8.36], [6.486, 6.605, 0.577], [1.016, 6.33, 7.449], [0.738, 9.65, 3.732], [1.25, 3.628, 1.366], [10.094, 9.855, 0.971], [10.148, 4.392, 9.028], [5.882, 0.748, 7.157], [1.985, 8.824, 6.239], [8.506, 0.658, 5.6], [4.306, 9.74, 1.148], [8.381, 6.165, 7.925], [5.708, 6.502, 8.122], [5.003, 2.996, 8.247], [3.305, 5.007, 7.937], [4.028, 2.722, 0.804], [0.425, 2.372, 4.186], [8.003, 2.173, 8.269], [9.944, 7.513, 5.229], [2.747, 0.504, 10.162], [5.221, 7.721, 2.701], [7.122, 4.402, 9.212], [5.858, 1.277, 10.047], [0.548, 0.577, 6.109], [6.474, 9.917, 4.202], [2.79, 1.26, 7.546], [1.897, 5.503, 10.114], [4.36, 5.84, 5.283], [2.034, 1.094, 2.207], [4.544, 4.86, 10.295], [5.946, 1.769, 4.999], [8.752, 8.144, 2.771], [7.237, 6.98, 5.393], [1.411, 8.84, 9.289], [1.606, 3.668, 6.796], [3.25, 5.643, 2.133], [8.826, 0.664, 3.181], [3.165, 3.263, 3.507], [4.151, 3.037, 5.892], [9.999, 8.346, 7.733], [7.017, 3.128, 1.064], [4.76, 1.049, 2.816], [5.78, 5.026, 2.686], [8.729, 5.157, 0.823], [5.098, 8.609, 6.143], [2.124, 8.518, 1.359], [8.977, 7.607, 10.311], [5.076, 9.265, 9.104], [2.272, 7.135, 4.049], [9.513, 5.003, 6.126], [0.482, 6.303, 1.567], [7.084, 9.737, 1.356], [1.245, 4.758, 4.34], [8.575, 5.766, 3.175]], "Ta": [[5.639, 9.511, 2.492], [5.674, 3.195, 10.035], [3.324, 8.939, 9.932], [8.452, 4.096, 7.592], [2.944, 5.38, 4.045], [9.241, 1.004, 7.389], [7.459, 4.297, 2.478], [5.607, 6.866, 6.268]], "Ti": [[7.629, 6.118, 9.692], [6.351, 0.107, 8.821], [9.791, 9.058, 9.409]]}}, "run_times": ["melt and quench on the learned potential PET-MAD-S 1.6 (with VASP's single points, to correct its pressure), 6 runs (97 to 100 atoms): 5,681 to 6,074 s each on 4 vCPUs (AMD EPYC).", "r²SCAN+rVV10 relaxation in VASP, 6 runs (97 to 100 atoms): 214 to 1,735 s each on 16 vCPUs (AMD EPYC, Intel Xeon).", "r²SCAN response to a field in VASP, 4 runs (99 to 100 atoms): 687 to 1,555 s each on 16 vCPUs (AMD EPYC).", "r²SCAN+rVV10 force constants in VASP, 4 runs (99 to 100 atoms): 428 to 479 s each on 16 vCPUs (AMD EPYC).", "r²SCAN+rVV10 elastic constants in VASP, 6 runs (97 to 100 atoms): 567 to 1,385 s each on 16 vCPUs (AMD EPYC, Intel Xeon).", "HSE06 levels in VASP, 4 runs (99 to 100 atoms): 114 to 187 s each on 16 vCPUs (AMD EPYC, Intel Xeon).", "r²SCAN optical spectrum in VASP, 4 runs (99 to 100 atoms): 353 to 473 s each on 16 vCPUs (AMD EPYC, Intel Xeon)."]}